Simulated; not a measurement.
{"formula": "Y2Ni6Ge3", "space_group": "P-62m", "property": "orbital make-up of the electronic states", "method": {"name": "r²SCAN, with Löwdin's projections of the states", "program": "our DFT code", "known_error": "In our tests on 61 crystals, our DFT code and VASP agreed within 0.05 eV on a centre and 1 point on a share nine times in ten, but another choice of orbitals often changes a share by 10 to 60% of itself, and typically moves a centre by 0.1 eV, or by 0.3 for an early metal's d and 0.7 for a metal's p."}, "notes": ["Our DFT code projects the states on free atoms' orbitals, made orthogonal by Löwdin's method, and our own script averages over energy, so counts and shares are approximate.", "A shell's centre is the mean energy of the middle 80% of its filled states, over all its element's atoms, and its marks are the means around their 10% and 90% points. Its count includes its share of the bonds, so a formally empty shell has one too.", "Energies are from the Fermi level, and states are counted down to −12 eV, or −17 for Y 4d, Ge 4s and Ge 4p. A shell may have gaps between its marks, so its centre is a mean and needn't be a level. Weight in a distant band can pull a mark far out, and the centre too.", "Densities of states are of both spins, and are converged to about 5%, except beside narrow peaks and in dips. Those at the Fermi level are averaged over about 0.1 eV, so beside a steep edge they take in its tail.", "The rest of the states lies in shells that aren't named, such as most elements' outer s, or in no orbital, as between the atoms. Most metals' empty p shells aren't projected on, so their neighbours' counts and shares take in part of that weight.", "The d shell of Y is wide enough to take in part of the neighbours' states, so its weight in the filled states and at the Fermi level can be too high."], "caution": "The crystal's structure or ground state is in some doubt; see the notes after the results.", "structure": {"cell": {"a": 6.92, "c": 4.006}, "sites": [["Y", "2c", "1/3", "2/3", 0], ["Ni", "3f", 0.1967, 0, 0], ["Ni", "3g", 0.7206, 0, 0.5], ["Ge", "3g", 0.3767, 0, 0.5]], "relaxed_in": "r²SCAN", "starting_structure": "a calculated one from the Alexandria database"}, "values": {"filled_shells": {"Y 4d": {"electrons_per_atom": 2.2, "centre_eV": -2.85, "lower_mark_eV": -7.8, "upper_mark_eV": -0.5}, "Ni 3d": {"electrons_per_atom": 8.9, "centre_eV": -1.88, "lower_mark_eV": -3.4, "upper_mark_eV": -0.7}, "Ge 4s": {"electrons_per_atom": 1.4, "centre_eV": -9.42, "lower_mark_eV": -10.4, "upper_mark_eV": -5.2}, "Ge 4p": {"electrons_per_atom": 3.1, "centre_eV": -3.53, "lower_mark_eV": -5.3, "upper_mark_eV": -1.1}}, "states_at_the_fermi_level_per_eV_per_atom": 0.59, "mean_states_per_eV_per_atom_in_ranges_from_the_fermi_level": {"−1.5 to 0 eV": 1.39, "−0.3 to 0 eV": 0.71, "0 to 0.3 eV": 0.58, "0 to 1.5 eV": 0.51}, "shares_at_the_fermi_level_percent": {"Ni 3d": 62, "Ge 4p": 16, "Y 4d": 14, "Ge 4s": 1, "the rest": 7}, "states_at_the_fermi_level_per_eV_per_atom_of_its_element": {"Y 4d": 0.46, "Ni 3d": 0.66, "Ge 4s": 0.03, "Ge 4p": 0.34}}, "ground_state": {"method": "r²SCAN", "program": "our DFT code", "energy_above_hull_meV_per_atom": 90, "magnetic_order": "antiferromagnetic", "kind_of_order_is_decided_in_this_method": false}, "notes_on_the_results": {"notes": ["Within 1.5 eV of the Fermi level the density of states, per eV and atom and averaged over about 0.1 eV, is highest (2.01) at the lower end of that range. Within 1.5 eV of the Fermi level it is lowest (0.36) at the upper end of that range.", "The remaining notes are on the crystal's structure and ground state.", "The magnetic order is undecided, since the lowest states are too close to rank with confidence. Only some starts reach its moments, and DFT often gives such a metal moments that the real one lacks, so this one's may not be real."]}, "run_times": {"this_property": ["Our DFT code, r²SCAN single point with density of states (22 atoms, 135 k-points, 960-point k-mesh for the density of states, spin-polarised): 14 min on 16 vCPUs (Intel Xeon)."]}}